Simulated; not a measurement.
{"formula": "SnTa2O6", "space_group": "C2/c", "property": "barrier to an ion's migration", "of": {"ion": "O", "charge": -2, "mechanism": "vacancy", "path": "the easiest"}, "method": {"name": "r²SCAN in a supercell, on paths from nudged elastic bands in the learned potential PET-MAD", "program": "The DFT code, with UPET 0.3.1 and ASE 3.30 for the paths", "known_error": "For doubly charged ions in crystals without moments we have compared only four barriers with measurements, which plain r²SCAN missed by 0.1 to 0.3 eV, three of them too low."}, "notes": ["The barrier is the least energy, above the lowest form of one isolated vacancy, at which the hops that were found join into an endless path. The energy to make the vacancy, its binding to other defects, and zero-point motion are left out.", "The supercell has 108 atoms and repeats every 11.1 Å, with the crystal's lattice held. The vacancy is made by removing O²⁻, against a uniform background charge, so no polaron goes with it.", "The potential's own values and the size corrections come from structures that the learned potential PET-MAD relaxed and DFT didn't. The potential was trained on r²SCAN, and has no notion of charge.", "Each energy has its own size correction, for the strain between the defect and its periodic copies, which the potential finds in a cell of 324 atoms.", "An element's sites are numbered in the order in which the structure lists them.", "Fixed settings of the search for hops, unless a run says otherwise: BFGS relaxes the defect's forms to 0.015 eV/Å or for 150 steps, whichever comes first. A band starts with 5 to 9 images between its ends, and has springs of 1 eV/Å² and the improved tangent. FIRE moves it to 0.3 eV/Å or for 25 steps, and then, with its top image climbing and looser limits for the others, to 0.04 eV/Å or for 80 steps. A band that passes a resting place is split there. A top image that hasn't settled is then moved on its own, by BFGS. A hop is given up if its ends relax to other places, if over 0.12 eV/Å is left on its top image, or if an atom jumps over 2.2 Å between images. In a larger cell BFGS relaxes each form and saddle to 0.01 eV/Å or for 110 steps, with a saddle kept from moving along its band. Any band still running 120 minutes into the search is stopped, and so is any relaxation at 180 minutes.", "Fixed settings of DFT's correction of a hop: it takes up to 10 quasi-Newton steps, which start from the potential's force constants and move no atom over 0.2 Å. They end once the next is predicted to change the energy by under 0.02 eV, or 0.06 after the last that is allowed, and that change is added. A saddle whose first forces reach 0.15 eV/Å (rms) is also tested by a step off it, if any step is left.", "The values leave out spin–orbit coupling.", "The remaining notes are on the crystal's structure and ground state.", "The gap in r²SCAN is typically 20 to 30% too narrow, by our tests."], "caution": "Some of these results are doubtful; see the notes after them.", "values": {"barrier_eV": 1.1, "path_crosses_the_crystal": "along c", "hops_calculated_in_DFT": [{"between": "O1 and O2", "length_Å": 2.73, "saddle_above_the_lowest_form_eV": 1.03}, {"between": "O1 and O1", "length_Å": 2.89, "direction": "in the bc plane", "saddle_above_the_lowest_form_eV": 1.1}, {"between": "O1 and O2", "length_Å": 2.87, "saddle_above_the_lowest_form_eV": 1.13}], "energy_above_the_lowest_form_eV": {"O1": 0.0, "O2": 0.36}, "neighbours_of_the_moving_ion": {"at_the_limiting_saddle": "2 Ta at 2.01 to 2.32 Å and 1 Sn at 2.33 Å", "nearest_other_atom_there": "O at 2.41 Å", "nearest_Ta_there_had_they_not_moved": "2.08 to 2.36 Å", "nearest_Ta_when_it_is_on_its_lattice_site": "1 at 1.88 Å"}, "size_correction_in_the_barrier_eV": 0.03, "by_the_learned_potential_alone": {"barrier_eV": 1.13, "energies_along_the_limiting_hop_without_size_correction_eV": [0.0, 0.23, 0.76, 1.11, 1.02, 0.39, 0.0], "limiting_hop_bows_by_Å": 0.4}}, "structure": {"cell": {"a": 17.264, "b": 4.87, "c": 5.556, "beta": 91.38}, "sites": [["Sn", "4e", 0, 0.2289, 0.25], ["Ta", "8f", 0.1699, 0.2434, 0.6635], ["O", "8f", 0.073, 0.08, 0.5945], ["O", "8f", 0.1442, 0.4594, 0.928], ["O", "8f", 0.2188, 0.062, 0.3515]], "relaxed_in": "r²SCAN", "starting_structure": "a calculated one from the Materials Project"}, "ground_state": {"method": "r²SCAN", "program": "dft", "energy_above_hull_meV_per_atom": 0, "magnetic_order": "none"}, "notes_on_the_results": {"notes": ["As the potential relaxes it, without DFT, the vacancy is lowest at O1. It is 0.32 eV higher at O2 and 0.78 eV higher at O3.", "On the potential's vacancy and saddle, r²SCAN found forces of 0.12 eV/Å (rms). Relaxing them in r²SCAN moved atoms by up to 0.11 Å. That took 1 step for the vacancy and 1 step for the saddle.", "By the potential alone, on structures that it relaxed and with its size corrections, joining hops into one network in the bc plane takes 0.04 eV more than its own easiest path.", "Joining hops into one network in all three directions takes 2.00 eV, by a calculation that rests partly on structures which only the potential relaxed.", "In the supercell the potential has 1.11 eV for the saddle that limits its own easiest path, and on the same structures, with no atom moved, a second potential, PET-OMat, has 0.88 eV.", "The search follows a limited number of forms and hops, and can miss a lower path. Of 22 candidate hops, 15 were followed to a saddle.", "The remaining notes are on the crystal's structure and ground state.", "The crystal's relaxation began in space group Cc with 18 atoms in the primitive cell, and ended within 0.03 Å of the higher symmetry of space group C2/c."]}, "run_times": {"this_property": ["The learned potential PET-MAD, relaxations and nudged elastic bands for a vacancy's hops (107 atoms, at least 15 paths, minima and saddles relaxed again with 323 atoms): 47 min on 16 vCPUs (AMD EPYC).", "The learned potential PET-MAD, finite-difference Hessian to precondition DFT's steps, 5 runs (107 atoms): 2.2 to 2.8 min each on 4 vCPUs (AMD EPYC), summing to 13 min.", "r²SCAN single point, 10 runs (107 atoms, 1 k-point, charged cell): 32 to 94 s each on 4 vCPUs, summing to 11 min.", "Together these used 14 vCPU-hours."]}}